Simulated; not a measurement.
{"formula": "La12Co6Ga", "space_group": "Im-3", "property": "plasma frequency and Fermi velocity", "method": {"name": "r²SCAN", "program": "The DFT code and BoltzTraP2 26.3.1", "known_error": "In our tests on 28 metals, its plasma frequencies missed the measured ones by 13% in the median and were mostly too high, most of all in the magnets Fe and FeSn, at 1.7 and 2.6 times the measured."}, "notes": ["BoltzTraP2 interpolated the bands from 3729 irreducible k-points. The sums over the Fermi surface are at 300 K, without spin–orbit coupling, averaged over magnetic domains. The plasma frequency is Drude's, unscreened. All electrons are taken to have one mean free path λ, which isn't calculated. Correlations that make electrons heavier are left out.", "These are the figures of the magnetic order that is given, and can change much with that order.", "The remaining notes are on the crystal's structure and ground state.", "r²SCAN puts the magnetic metals Cr, Fe and Co too low in energy beside many of their compounds, so one that has been made can seem unstable, most of all where that element is among its competing phases.", "r²SCAN can give a metal moments that are too large, or that the real one lacks, and can choose the wrong order."], "caution": "The crystal's structure or ground state is in some doubt; see the notes after the results.", "structure": {"cell": {"a": 10.136}, "sites": [["La", "24g", 0, 0.19, 0.3077], ["Co", "12e", 0.1118, 0, 0.5], ["Ga", "2a", 0, 0, 0]], "relaxed_in": "r²SCAN", "starting_structure": "a calculated one from the Alexandria database"}, "values": {"plasma_frequency_eV": 1.78, "rms_fermi_velocity_1e5_m_per_s": 2.0, "resistivity_times_mean_free_path_1e-16_ohm_m2": 34.5, "spin_polarisation_of_current_percent": 6}, "ground_state": {"method": "r²SCAN", "program": "dft", "energy_above_hull_meV_per_atom": 75, "magnetic_order": "ferrimagnetic", "kind_of_order_is_decided_in_this_method": false}, "notes_on_the_results": {"notes": ["The mean plasma frequency is 1.29 eV for the majority spin and 1.22 eV for the minority spin, which add in squares. In these sums the two spins have 0.37 and 0.46 states per eV and atom, with root-mean-square velocities of 2.17 and 1.85 × 10⁵ m/s. With one relaxation time, the current's spin polarisation is 6%, in favour of the majority spin.", "The remaining notes are on the crystal's structure and ground state.", "The magnetic order is undecided, since the lowest states are too close to rank with confidence.", "A non-collinear magnetic order, of which none was calculated, is likely to be lower."]}, "run_times": {"this_property": ["r²SCAN single point with band energies, 24 runs (19 atoms, 6×6×6 k-mesh, spin-polarised): from 71 s (bands at 46 k-points) to 4.5 min (bands at 320 k-points) on 16 vCPUs, summing to 62 min.", "BoltzTraP2, band interpolation and Boltzmann transport, 5 runs (19 atoms, 25 bands): from 4 s (46 irreducible k-points) to 17 s (1,245 irreducible k-points) on 4 vCPUs (AMD EPYC), summing to 37 s.", "BoltzTraP2, band interpolation and Boltzmann transport (19 atoms, 25 bands, 3,729 irreducible k-points): 73 s on 32 vCPUs (AMD EPYC).", "Together these used 17 vCPU-hours."]}}